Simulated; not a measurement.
{"formula": "Cd5TeSe4", "space_group": "P3m1", "property": "spin–orbit splittings at the band edges", "method": {"name": "r²SCAN with spin–orbit coupling", "program": "dft", "known_error": "In our tests on 11 semiconductors with no atom heavier than tellurium, r²SCAN's split-off energies were typically 5% under the measured ones (in Carrier and Wei, arXiv:cond-mat/0403409), while its gaps are usually too narrow, and its spin splittings have had only one test against measurement (Sakano et al., arXiv:1205.3005)."}, "notes": ["The bands, and so the gap, were made self-consistent with spin–orbit coupling, with no atom moved.", "The remaining notes are on the crystal's structure and ground state.", "The ground state's band edges weren't searched for again with spin–orbit coupling, so its gap with that may be too wide. The ground state's two gaps alone don't show whether spin–orbit coupling has inverted the bands.", "With spin–orbit coupling a gap in r²SCAN+rVV10 is usually too narrow, unless the bands are inverted, so it needn't be nearer the real one than the gap without."], "caution": "Some of these results are doubtful; see the notes after them.", "values": {"r²SCAN_gap_without_the_coupling_eV": 0.48, "r²SCAN_gap_with_the_coupling_eV": 0.22, "valence_top_at": "Γ", "conduction_bottom_at": "Γ", "valence_spin_splitting_meV": 0, "valence_spin_splitting_coefficient_α_eV_Å": "under 0.05", "conduction_spin_splitting_meV": 0, "conduction_spin_splitting_coefficient_α_eV_Å": "under 0.05"}, "measured": ["Measured on CdSe0.8Te0.2 (alloy, P63mc): band gap 1.56 eV (film, optical absorption)."], "structure": {"cell": {"a": 4.374, "c": 35.711}, "sites": [["Cd", "1a", 0, 0, 0], ["Cd", "1a", 0, 0, 0.1949], ["Cd", "1a", 0, 0, 0.3898], ["Cd", "1a", 0, 0, 0.5847], ["Cd", "1a", 0, 0, 0.7922], ["Cd", "1b", "1/3", "2/3", 0.0975], ["Cd", "1b", "1/3", "2/3", 0.2923], ["Cd", "1b", "1/3", "2/3", 0.4872], ["Cd", "1b", "1/3", "2/3", 0.6817], ["Cd", "1b", "1/3", "2/3", 0.8895], ["Te", "1a", 0, 0, 0.7133], ["Te", "1a", 0, 0, 0.921], ["Se", "1a", 0, 0, 0.1207], ["Se", "1a", 0, 0, 0.3155], ["Se", "1a", 0, 0, 0.5104], ["Se", "1b", "1/3", "2/3", 0.0233], ["Se", "1b", "1/3", "2/3", 0.2181], ["Se", "1b", "1/3", "2/3", 0.413], ["Se", "1b", "1/3", "2/3", 0.6078], ["Se", "1b", "1/3", "2/3", 0.8156]], "relaxed_in": "r²SCAN+rVV10", "starting_structure": "a calculated one from the Alexandria database"}, "ground_state": {"method": "r²SCAN+rVV10", "program": "dft", "energy_above_hull_meV_per_atom": 12, "magnetic_order": "none"}, "notes_on_the_results": {"notes": ["In so narrow a gap the coupling may have inverted the bands, which this calculation doesn't check.", "Without the coupling, neither edge is a threefold level that lies clear of the other bands, so no split-off energy is given.", "Spins at the valence edge: the band's two branches lie within 1 meV of each other. Near Γ they have no splitting that is linear in k, or one with a coefficient under 0.05 eV Å.", "Spins at the conduction edge: the band's two branches lie within 1 meV of each other. Near Γ they have no splitting that is linear in k, or one with a coefficient under 0.05 eV Å. The fit gives about 0.013, which is too small to be resolved here.", "The remaining notes are on the crystal's structure and ground state.", "In r²SCAN+rVV10, a gap as narrow as this crystal's is often half the real one, or less."]}, "run_times": {"this_property": ["r²SCAN single point, 2 runs (20 atoms): 15 s (27 k-points) and 1.8 min (144 k-points) on 4 vCPUs (AMD EPYC).", "r²SCAN single point with band energies, 2 runs (20 atoms, 49 k-points): 24 s (bands at 6 k-points) and 2.2 min (bands at 37 k-points) on 4 vCPUs.", "r²SCAN+SOC single point with band energies (20 atoms, 36 k-points, with a search for the band edges over many further k-points): 2.6 min on 16 vCPUs (AMD EPYC).", "Together these used 60 vCPU-minutes."]}}